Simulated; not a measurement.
{"formula": "Ba6ZnAl", "space_group": "I4/mmm", "property": "surface energy and work function", "of": {"face": "(1 0 1)", "terminations": ["Ba, with Zn at 0.49 Å beneath it as cut", "Ba, with Ba at 0.93 Å and Al at 1.42 Å beneath it as cut"]}, "method": {"name": "r²SCAN on a slab", "program": "dft", "known_error": "In our r²SCAN tests on four faces of Fe and Ni, work functions were 0.25 to 1.0 eV too low, and Fe's mean surface energy matched measurement; other magnets' are untested."}, "notes": ["The slab was started in the crystal's magnetic order, and no other was tried at the face.", "The surface stress is rough: in our test on one face of a metal, it went from 0.8 to 1.9 N/m with the mesh and the thickness.", "The cut breaks 17.3 Ba–Ba (4.23 to 4.84 Å), 2.9 Ba–Al (3.55 Å) and 2.9 Ba–Zn (3.55 Å) bonds per nm², for the two new faces together.", "The slab's two sides differ, so its energy and stress are their means, and any pair of numbers is in the order of the terminations.", "The slab is bare and stoichiometric. A learned potential (PET-OMat) chose its cut and starting positions, from which r²SCAN relaxed it, with its middle held. A reconstruction may have been missed, and no other thickness was tried.", "The remaining notes are on the crystal's structure and ground state.", "r²SCAN can give a metal moments that are too large, or that the real one lacks, and can choose the wrong order."], "caution": "The crystal's structure or ground state is in some doubt; see the notes after the results.", "structure": {"cell": {"a": 5.98, "c": 22.448}, "sites": [["Ba", "4e", 0, 0, 0.2545], ["Ba", "8g", 0, 0.5, 0.0849], ["Zn", "2a", 0, 0, 0], ["Al", "2b", 0, 0, 0.5]], "relaxed_in": "r²SCAN", "starting_structure": "a calculated one from the Alexandria database", "slab": {"atoms": 16, "thickness_A": 11.6, "surface_cell": {"a": 5.98, "b": 11.99, "gamma": 104.4}}}, "values": {"mean_surface_energy_J_per_m2": 0.41, "work_function_eV": [2.36, 2.4], "mean_tensile_surface_stress_averaged_over_directions_N_per_m": 0.4, "outer_atoms_move_out_from_slab_middle_A": [{"Ba": -0.07}, {"Ba": 0.01}]}, "ground_state": {"method": "r²SCAN", "program": "dft", "energy_above_hull_meV_per_atom": 34, "magnetic_order": "ferromagnetic", "kind_of_order_is_decided_in_this_method": false}, "notes_on_the_results": {"notes": ["Another cut of this face gives 0.4 J/m², as the mean of its two sides.", "Another cut of this face gives 0.4 J/m².", "The remaining notes are on the crystal's structure and ground state.", "The magnetic order is undecided, since a rougher run with opposed spins, which are slight within the atomic spheres, ended near or below parallel spins and wasn't followed up."]}, "run_times": {"this_property": ["The learned potential PET-OMat, first guess at the structure, which DFT may not use (8 atoms): 7 s on 4 vCPUs (Intel Xeon).", "The learned potential PET-OMat, screening and relaxations of candidate slabs, 3 runs (at most 96 atoms): from 52 s (1 face) to 5.2 min (14 faces) on 16 vCPUs (AMD EPYC), summing to 7.1 min.", "r²SCAN relaxation in a fixed cell, 7 runs (spin-polarised, cell with vacuum): from 42 s (8 atoms, 49 k-points, 5 steps) to 27 min (48 atoms, 12 k-points, 7 steps) on 16 vCPUs, summing to 77 min.", "r²SCAN single point (8 atoms, 100 k-points, spin-polarised, cell with vacuum): 3.4 min on 4 vCPUs (Intel Xeon).", "r²SCAN single point, 10 runs (spin-polarised): from 84 s (8 atoms, 600 k-points) to 18 min (48 atoms, 20 k-points, cell with vacuum) on 16 vCPUs, summing to 64 min.", "Together these used 40 vCPU-hours.", "These runs were for 6 cuts of its faces together."]}}